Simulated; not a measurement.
{"formula": "Na3ScF6", "space_group": "P2_1/c", "property": "point defect", "of": {"defect": "Sc on Na's site", "site": ["Na", "2a", 0, 0, 0]}, "method": {"name": "r²SCAN supercell at one k-point, searched from several starting structures in PBEsol, corrected for its size, and set against HSE06's band edges", "program": "VASP 6.6.1, with our DFT code for the band edges and the permittivity, and pydefect 0.10.1 for the correction"}, "notes": ["Each charge's spin was chosen at a k-point that splits degenerate levels, and in PBEsol unless another came close there, so a higher one may be the true one. Only the nearest neighbours are listed, so longer bonds may be left out.", "The remaining notes are on the crystal's structure and ground state.", "The gap of a halide in r²SCAN is typically 25 to 35% too narrow, by our tests."], "caution": "Some of these results are doubtful; see the notes after them.", "values": {"stable_charges": null, "transition_levels": null, "formation_energy_with_fermi_level_at_valence_band_top_eV": null, "formation_energy_with_fermi_level_in_mid_gap_eV": null}, "structure": {"cell": {"a": 5.536, "b": 5.792, "c": 9.666, "beta": 123.73}, "sites": [["Na", "2a", 0, 0, 0], ["Na", "4e", 0.221, 0.0596, 0.7399], ["Sc", "2d", 0.5, 0, 0.5], ["F", "4e", 0.1474, 0.1792, 0.4455], ["F", "4e", 0.2483, 0.7137, 0.4198], ["F", "4e", 0.3966, 0.0682, 0.2681]], "relaxed_in": "r²SCAN", "starting_structure": "a measured one from the Crystallography Open Database"}, "ground_state": {"method": "r²SCAN", "program": "our DFT code", "energy_above_hull_meV_per_atom": 0, "magnetic_order": "none"}, "notes_on_the_results": {"notes": ["Charges from +2 to −4 were calculated, in a supercell of 80 atoms whose images lie 11.1 Å apart. There, at one mean-value k-point, away from Γ, VASP relaxed 31 defect structures with PBEsol, and then, with r²SCAN, the best at each charge that the defect held. A relaxation stops, often at its first step in the second functional, once it is predicted to gain under 4 meV more in the first or 8 meV in the second, and that gain is counted. One that runs out of steps may have up to 50 meV left. The size correction (after Kumagai and Oba) uses a static permittivity of 7 to 67 by axis. Of two sites it is on the one that is lowest at a charge of +2, by 0.44 eV in PBEsol. Its other charges were started only there, and on another site its levels may differ.", "The band edges are HSE06's, by our DFT code, 9.3 eV apart. Aligned by the mean electrostatic potential, HSE06's valence-band top lies 1.05 eV below r²SCAN's, and its conduction-band bottom 0.29 eV above r²SCAN's, whose gap is 7.99 eV with the supercell's settings. Unless it is said below, a deep level stays put while those edges move, so its depth changes by that edge's shift.", "The defect's levels aren't settled, since at a charge of −2, −3 and −4 a run didn't finish or didn't settle.", "The study goes on without counting those runs of the defect, so none of the numbers below is settled. That leaves no calculated state at a charge of −3 and −4, though one there may be stable. It may lie far lower, so any formation energy below may be far too high, and any charge beyond those that were calculated is a guess. As the Fermi level rises through the gap, the defect's charge goes from +2 to +1, then 0, then −1, then −2. (+2/+1) lies 7.54 eV above the valence-band top and 1.79 eV below the conduction-band bottom. (+1/0) lies 8.36 eV above the valence-band top and 0.97 eV below the conduction-band bottom. (0/−1) lies 8.42 eV above the valence-band top and 0.91 eV below the conduction-band bottom. (−1/−2) lies 9.01 eV above the valence-band top and 0.32 eV below the conduction-band bottom.", "At a charge of +2, it has 6 F at 2.05 Å, where Na had 6 F at 2.21 to 2.32 Å. At a charge of +1, with one unpaired electron and 87% of the atoms' spin on one Sc, it has 6 F at 2.14 to 2.20 Å, where Na had 6 F at 2.21 to 2.32 Å. At a charge of 0, it has 6 F at 2.09 to 2.48 Å, where Na had 6 F at 2.21 to 2.32 Å, and lies 0.4 Å off the site, and 2 F atoms have moved 0.7 to 0.8 Å off their sites. At a charge of −1, with one unpaired electron and 85% of the atoms' spin on two Sc, it has 6 F at 2.11 to 2.41 Å, where Na had 6 F at 2.21 to 2.32 Å, and lies 0.3 Å off the site, and 3 F atoms have moved 0.7 to 0.9 Å off their sites. At a charge of −2, it has 6 F at 2.12 to 2.47 Å, where Na had 6 F at 2.21 to 2.32 Å, and lies 0.4 Å off the site, and 3 F atoms have moved 0.8 to 0.9 Å off their sites.", "Formation energy, not settled: −4.64 eV with the Fermi level in mid-gap (−13.97 eV at the valence-band top and 0.70 eV at the conduction-band bottom), under the conditions of growth that favour the defect most, with chemical potentials, counted from the elements at 0 K, of 0.00 eV for Sc and −0.27 eV for Na, in equilibrium with elemental Sc and solid NaScF₄. Under the conditions that favour it least, it costs 9.67 eV more. Where the energy is below zero, the defect would form until it had moved the Fermi level.", "At a charge of +1 the defect can capture a hole from the valence-band top, which frees 7.54 eV. Its luminescence isn't settled, since its levels aren't, so these numbers are only for information. The atoms then move, by 2.7 amu^½ Å in mass-weighted distance, and give 1.84 eV to phonons, so the emission peaks at 5.69 eV. Of that relaxation, 0.76 eV is the correction for the cell's size, mostly for the ions' polarisation beyond it. The motion and its forces are only those within the cell. By the forces that set off that motion, the phonons' mean energy is 55 meV, and so the Huang–Rhys factor is 33. That makes the band 0.75 eV wide at half its height in the cold, and 0.85 eV at 300 K. The two states' parabolas cross 4.4 eV up, which is the classical barrier to capture without light. Any error in HSE06's gap passes into these energies.", "At a charge of −2, −3 and −4 at least one starting structure didn't settle, or rearranged the whole cell, and is left out. Where Sc has a partly filled d or f shell, its levels are less sure, since r²SCAN misplaces such a shell. The spin isn't settled, since with two unpaired electrons the charge of 0 lies only about 0.10 eV higher than with none; and with two unpaired electrons the charge of −2 lies only about 0.07 eV higher than with none."], "on_the_method": {"known_error": "This sort of defect wasn't checked systematically, but donors' levels deeper than 0.1 eV were 0.4 eV from measured ones on average, and anion vacancies' 0.6 eV; formation energies were 0.5 eV off for Schottky and Frenkel pairs, nearly all in halides, and a like calculation of neutral oxygen vacancies was 0.8 eV off."}}, "run_times": {"this_property": ["Our DFT code, r²SCAN single point (20 atoms, 36 k-points): 8 s on 4 vCPUs (AMD EPYC).", "Our DFT code, HSE06 single point with band energies (20 atoms, 24 k-points, bands at 8 k-points): 95 s on 16 vCPUs (AMD EPYC).", "Our DFT code, r²SCAN single point with band energies (20 atoms, 72 k-points, bands at 4 k-points): 17 s on 4 vCPUs (AMD EPYC).", "Our DFT code, r²SCAN DFPT Γ-point phonons, permittivity and Born charges with their ground state (20 atoms, 36 k-points, further k-points of its own for the field's response): 33 s on 16 vCPUs (AMD EPYC).", "pydefect, finite-size charge corrections, 23 runs: 2 to 3 s each on 4 vCPUs, summing to 54 s.", "Its runs, timed or not, include those on the perfect crystal, and any on an element, but not those behind its hull of competing phases."]}}